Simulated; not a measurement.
{"series": "On bare bixbyite Y₂O₃(111), one Y atom takes 2 of an anionic ligand", "what_changes": "the ligand", "about": "These values are gathered from the members' own records, and the series may have further members that aren't given here. A pair of members is compared in the methods that have both. The methods disagree on it if two put it in opposite orders, each by more than any stated margin, and it's otherwise too close to tell if one is within that margin. Signs are counted likewise. A percentage is null where the mean size is within the margin. Agreement between methods doesn't show that they're right.", "quantities": [{"quantity": "the energy to take up the last ligand from its acid, in eV", "methods_and_checks": ["A model of a step in thermal atomic layer etching. Materials and reagents are varied systematically, so this pair needn't be a known or workable etch. Each value is the energy of its equation's right side less the left, so a large positive one is a very unfavourable step. What isn't in square brackets is a gas. Each gas is the one written molecule, though some would condense or form dimers, as those of Al and Ga do strongly. Plane-wave PAW DFT, with no zero-point terms. Learned potentials proposed the structures, r²SCAN+rVV10 converged them, and any other method is a single point on those. RPBE has no dispersion term, so can put a state that dispersion binds, as it does a large adsorbed molecule, far too high. This sort missed our check against whether acetylacetone etches oxide powders continuously, a little or not at all, which tests only an order. Over 9 cases, the energy of an atom's whole removal from one flat face in r²SCAN+rVV10 put 7 of 20 like pairs (35%) in the measured order, where the mark was 75% and chance gives 50%. So these energies alone don't tell which oxides an acid etches. No other acid was tested. Split afterwards, 4 of 6 pairs of one valence were right, but only 3 of the other 14. The likely reason is that these energies lack the entropy of the gas that is used up, and so favour a metal that takes more ligands. With two or more ligands on the atom, one search alone can miss a far lower form. "], "members": [{"member": "CF₃COO", "note": "[Y with 1 CF₃COO, 1 H] + CF₃COOH → [Y with 2 CF₃COO, 2 H]. With 2 CF₃COO, 1 of the surface's own O has changed site. That state's energy includes this, on which the methods can differ much. By a learned potential, the surface with 1 CF₃COO on its Y atom and 1 H on its O atoms is metastable by about 0.7 eV.", "r²SCAN+rVV10": -2.8, "HSE06-D3(BJ)": -2.59, "rev-vdW-DF2": -2.47, "RPBE": -1.52, "ωB97M-V": -2.89}, {"member": "CH₃COO", "note": "No reliable value was found."}, {"member": "HCOO", "note": "[Y with 1 HCOO, 1 H] + HCOOH → [Y with 2 HCOO, 2 H]. With 2 HCOO, 1 of the surface's own O has changed site. That state's energy includes this, on which the methods can differ much. By a learned potential, the surface with 2 HCOO on its Y atom and 2 H on its O atoms is metastable by about 0.8 eV.", "r²SCAN+rVV10": -2.56, "HSE06-D3(BJ)": -2.51, "rev-vdW-DF2": -2.3, "RPBE": -1.7, "ωB97M-V": -2.67}, {"member": "OCH₃", "note": "[Y with 1 OCH₃, 1 H] + CH₃OH → [Y with 2 OCH₃, 2 H]. With 1 OCH₃, 1 of the surface's own O has changed site. That state's energy includes this, on which the methods can differ much. With 2 OCH₃, 2 of the surface's own O have changed site. That state's energy includes this, on which the methods can differ much.", "r²SCAN+rVV10": -1.77, "HSE06-D3(BJ)": -1.69, "rev-vdW-DF2": -1.6, "RPBE": -1.03, "ωB97M-V": -1.79}, {"member": "SCH₃", "note": "[Y with 1 SCH₃, 1 H] + CH₃SH → [Y with 2 SCH₃, 2 H]. With 1 SCH₃, 1 of the surface's own O has changed site. That state's energy includes this, on which the methods can differ much. With 2 SCH₃, 2 of the surface's own O have changed site. That state's energy includes this, on which the methods can differ much. By a learned potential, the surface with 2 SCH₃ on its Y atom and 2 H on its O atoms is metastable by about 1.1 eV.", "r²SCAN+rVV10": -1.51, "HSE06-D3(BJ)": -1.65, "rev-vdW-DF2": -1.29, "RPBE": -0.65, "ωB97M-V": -1.5}, {"member": "acac", "note": "[Y with 1 acac, 1 H] + Hacac → [Y with 2 acac, 2 H]. With 2 acac, 1 of the surface's own O has changed site. That state's energy includes this, on which the methods can differ much. acac is acetylacetonate. By a learned potential, the surface with 2 acac on its Y atom and 2 H on its O atoms is metastable by about 0.6 eV.", "r²SCAN+rVV10": -2.56, "HSE06-D3(BJ)": -2.54, "rev-vdW-DF2": -2.23, "RPBE": -1.04, "ωB97M-V": -2.71}, {"member": "acnac", "note": "[Y with 1 acnac, 1 H] + Hacnac → [Y with 2 acnac, 2 H]. With 2 acnac, 1 of the surface's own O has changed site. That state's energy includes this, on which the methods can differ much. acnac is 4-iminopent-2-en-2-olate. By a learned potential, the surface with 1 acnac on its Y atom and 1 H on its O atoms is metastable by about 0.6 eV.", "r²SCAN+rVV10": -2.27, "HSE06-D3(BJ)": -2.29, "rev-vdW-DF2": -1.97, "RPBE": -0.76, "ωB97M-V": -2.42}, {"member": "dmae", "note": "[Y with 1 dmae, 1 H] + Hdmae → [Y with 2 dmae, 2 H]. With 1 dmae, 1 of the surface's own O has changed site. That state's energy includes this, on which the methods can differ much. With 2 dmae, 2 of the surface's own O have changed site. That state's energy includes this, on which the methods can differ much. dmae is 2-dimethylaminoethoxide. By a learned potential, the surface with 2 dmae on its Y atom and 2 H on its O atoms is metastable by about 1.0 eV.", "r²SCAN+rVV10": -2.14, "HSE06-D3(BJ)": -2.16, "rev-vdW-DF2": -1.89, "RPBE": -0.69, "ωB97M-V": -2.2}, {"member": "hfac", "note": "[Y with 1 hfac, 1 H] + Hhfac → [Y with 2 hfac, 2 H]. hfac is hexafluoroacetylacetonate. By a learned potential, the surface with 2 hfac on its Y atom and 2 H on its O atoms is metastable by about 1.0 eV.", "r²SCAN+rVV10": -2.31, "HSE06-D3(BJ)": -2.28, "rev-vdW-DF2": -1.96, "RPBE": -0.96, "ωB97M-V": -2.33}, {"member": "tfac", "note": "[Y with 1 tfac, 1 H] + Htfac → [Y with 2 tfac, 2 H]. With 2 tfac, 2 of the surface's own O have changed site. That state's energy includes this, on which the methods can differ much. tfac is trifluoroacetylacetonate. By a learned potential, the surface with 2 tfac on its Y atom and 2 H on its O atoms is metastable by about 0.8 eV.", "r²SCAN+rVV10": -2.58, "HSE06-D3(BJ)": -2.36, "rev-vdW-DF2": -2.23, "RPBE": -0.95, "ωB97M-V": -2.7}], "agreement": {"margin": 0.03, "all methods but RPBE": {"on_each_member's_sign": {"agree": 9, "disagree": 0}, "on_each_pair's_order": {"agree": 32, "disagree": 2, "too_close_to_tell": 2}}, "all methods": {"on_each_member's_sign": {"agree": 9, "disagree": 0}, "on_each_pair's_order": {"agree": 25, "disagree": 7, "too_close_to_tell": 4}}, "HSE06-D3(BJ) against r²SCAN+rVV10": {"on_each_member's_sign": {"agree": 9, "disagree": 0}, "on_each_pair's_order": {"agree": 32, "disagree": 0, "too_close_to_tell": 4}, "mean_difference": 0.0478, "mean_absolute_difference_as_percent_of_the_mean_size": 3.9, "mean_absolute_difference_in_changes_between_members_as_percent_of_their_mean_size": 27.1}, "rev-vdW-DF2 against r²SCAN+rVV10": {"on_each_member's_sign": {"agree": 9, "disagree": 0}, "on_each_pair's_order": {"agree": 32, "disagree": 0, "too_close_to_tell": 4}, "mean_difference": 0.284, "mean_absolute_difference_as_percent_of_the_mean_size": 12.5, "mean_absolute_difference_in_changes_between_members_as_percent_of_their_mean_size": 15.4}, "ωB97M-V against r²SCAN+rVV10": {"on_each_member's_sign": {"agree": 9, "disagree": 0}, "on_each_pair's_order": {"agree": 32, "disagree": 1, "too_close_to_tell": 3}, "mean_difference": -0.0789, "mean_absolute_difference_as_percent_of_the_mean_size": 3.6, "mean_absolute_difference_in_changes_between_members_as_percent_of_their_mean_size": 14.7}, "RPBE against r²SCAN+rVV10": {"on_each_member's_sign": {"agree": 9, "disagree": 0}, "on_each_pair's_order": {"agree": 26, "disagree": 5, "too_close_to_tell": 5}, "mean_difference": 1.24, "mean_absolute_difference_as_percent_of_the_mean_size": 54.6, "mean_absolute_difference_in_changes_between_members_as_percent_of_their_mean_size": 80.4}}}]}